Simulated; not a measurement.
{"formula": "HoBi2O4Br", "space_group": "P4/mmm", "property": "infrared spectrum", "method": {"name": "r²SCAN, from the harmonic vibrations at Γ and the Born charges", "program": "our DFT code", "known_error": "In our tests of r²SCAN on 200 measured infrared and Raman lines of 41 crystals, half of the frequencies were within 1.6% and nine in ten within 7%, soft ones worst, but no intensity was compared with a measurement; none of those tests used our PAW files with 4f in the core."}, "notes": ["By symmetry, the optical modes are 2A1g + B1g + 3Eg, seen in Raman spectra alone; 3A2u + 4Eu, seen in infrared spectra alone; and B2u, seen in neither.", "Only a few kinds of bond are examined in naming a mode's motion, so it may also stretch others.", "The lines are at their harmonic, transverse frequencies. Stability away from Γ wasn't calculated. Intensities are areas, averaged over directions and for a mole of the formula as it's written. A relative one has the largest as 100, and is null where symmetry forbids the line. Brackets give the direction of the field that is absorbed. Only the main shares of the kinetic energy are given.", "The values leave out spin–orbit coupling.", "The remaining notes are on the crystal's structure and ground state.", "Ho is calculated as trivalent, with its 4f electrons held in the core, so their moment and levels are left out. Its PAW file is pslibrary's, regenerated with an added f projector that was set by agreement with VASP.", "The gap in r²SCAN is typically 20 to 30% too narrow, by our tests.", "With spin–orbit coupling a gap in r²SCAN is usually too narrow, so it needn't be nearer the real one than the gap without.", "The ground state's values with spin–orbit coupling are our DFT code's without it, plus the changes that VASP finds in r²SCAN, since our DFT code can't add it with our PAW files that hold 4f electrons in the core."], "caution": "The crystal's structure or ground state is in some doubt; see the notes after the results.", "structure": {"cell": {"a": 3.867, "c": 9.248}, "sites": [["Ho", "1a", 0, 0, 0], ["Bi", "2h", 0.5, 0.5, 0.2671], ["O", "4i", 0, 0.5, 0.1473], ["Br", "1b", 0, 0, 0.5]], "relaxed_in": "r²SCAN", "starting_structure": "a measured one from the Crystallography Open Database"}, "values": {"infrared_active_lines": 7, "strongest_line_cm-1": 269, "its_intensity_km_per_mol": 4401, "total_intensity_km_per_mol": 6926, "highest_polar_longitudinal_frequency_cm-1": 542, "lines": [{"frequency_cm-1": 59, "symmetry": "Eg", "relative_intensity": null, "raman_active": true, "kinetic_energy": "Bi 96%"}, {"frequency_cm-1": 70, "symmetry": "Eu (⊥ c)", "relative_intensity": 5, "raman_active": false, "kinetic_energy": "Br 88%"}, {"frequency_cm-1": 79, "symmetry": "A2u (∥ c)", "relative_intensity": 3, "raman_active": false, "kinetic_energy": "Br 85%"}, {"frequency_cm-1": 106, "symmetry": "Eu (⊥ c)", "relative_intensity": 0, "raman_active": false, "kinetic_energy": "Ho 70%, Bi 29%"}, {"frequency_cm-1": 125, "symmetry": "A1g", "relative_intensity": null, "raman_active": true, "kinetic_energy": "Bi 96%"}, {"frequency_cm-1": 193, "symmetry": "A2u (∥ c)", "relative_intensity": 0, "raman_active": false, "kinetic_energy": "Ho 64%, Bi 34%"}, {"frequency_cm-1": 269, "symmetry": "Eu (⊥ c)", "relative_intensity": 100, "raman_active": false, "kinetic_energy": "O 90%", "motion": "stretches Ho–O"}, {"frequency_cm-1": 277, "symmetry": "Eg", "relative_intensity": null, "raman_active": true, "kinetic_energy": "O 96%", "motion": "stretches Bi–O and Ho–O"}, {"frequency_cm-1": 310, "symmetry": "B2u", "relative_intensity": null, "raman_active": false, "kinetic_energy": "O 100%", "motion": "stretches Ho–O and Bi–O"}, {"frequency_cm-1": 418, "symmetry": "A2u (∥ c)", "relative_intensity": 30, "raman_active": false, "kinetic_energy": "O 91%", "motion": "stretches Ho–O and Bi–O"}, {"frequency_cm-1": 440, "symmetry": "B1g", "relative_intensity": null, "raman_active": true, "kinetic_energy": "O 100%", "motion": "stretches Ho–O and Bi–O"}, {"frequency_cm-1": 466, "symmetry": "Eu (⊥ c)", "relative_intensity": 17, "raman_active": false, "kinetic_energy": "O 100%", "motion": "stretches Bi–O"}, {"frequency_cm-1": 467, "symmetry": "Eg", "relative_intensity": null, "raman_active": true, "kinetic_energy": "O 100%", "motion": "stretches Bi–O and Ho–O"}, {"frequency_cm-1": 550, "symmetry": "A1g", "relative_intensity": null, "raman_active": true, "kinetic_energy": "O 96%", "motion": "stretches Ho–O and Bi–O"}]}, "ground_state": {"method": "r²SCAN", "program": "our DFT code", "energy_above_hull_meV_per_atom": 0, "magnetic_order_without_4f_moments": "none"}, "notes_on_the_results": {"notes": ["The Born charges, as means over directions and each element's atoms, are 4.19 for Ho, 4.31 for Bi, −2.74 for O and −1.85 for Br. A line's dipole needn't follow from the mean Born charges, since their principal values run from 2.81 to 5.06 for Bi and from −3.83 to −2.17 for O.", "The remaining notes are on the crystal's structure and ground state.", "The ground state's band edges weren't searched for again with spin–orbit coupling, so its gap with that may be too wide."]}, "run_times": {"this_property": ["Our DFT code, r²SCAN DFPT Γ-point phonons, permittivity and Born charges with their ground state (8 atoms, 100 k-points, 400-point k-mesh for the field's response in a reduced basis, 1,176-point k-mesh for the sum of the electric susceptibility): 1.8 min on 16 vCPUs (AMD EPYC)."]}}